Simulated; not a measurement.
{"formula": "Ba2AuS", "space_group": "Pmmn", "property": "Mössbauer parameters", "of": {"nucleus": "197Au"}, "method": {"name": "r²SCAN+rVV10", "program": "dft", "known_error": "Those of linear gold(I) were 11 to 38% too small, and those of square-planar gold(III) up to 1.9 mm/s off, most of all where the measured one is near zero."}, "notes": ["Spin–orbit coupling is left out, which can move the gradients at and beside Au. In our tests it moved some heavy elements' by next to nothing, and Bi's in Bi₂Se₃ by over half.", "The line was fitted to shifts from −1.47 to +2.45 mm/s, so one outside that range may be further off."], "structure": {"origin_choice": 2, "cell": {"a": 4.505, "b": 6.496, "c": 9.368}, "sites": [["Ba", "2a", 0.25, 0.25, 0.1217], ["Ba", "2a", 0.25, 0.25, 0.6448], ["Au", "2b", 0.25, 0.75, 0.6168], ["S", "2b", 0.25, 0.75, 0.1126]], "relaxed_in": "r²SCAN+rVV10", "starting_structure": "a calculated one from the Open Quantum Materials Database"}, "values": {"sites": {"Au": {"isomer_shift_mm_per_s": null, "quadrupole_splitting_mm_per_s": 1.23, "Vzz_1e21_V_per_m2": 11.1, "asymmetry": 0.51, "Vzz_axis": "along c"}}}, "ground_state": {"method": "r²SCAN+rVV10", "program": "dft", "energy_above_hull_meV_per_atom": 101, "magnetic_order": "none"}, "notes_on_the_results": {"notes": ["The parameters are for atoms at rest. Velocities are for the γ ray of 77.3 keV. The splitting has the sign of eQVzz, for the ground level's tabulated quadrupole moment Q of +547 mb (Stone, IAEA, INDC(NDS)-0833, 2021).", "At Au the isomer shift comes out as +8.85 mm/s.", "By Löwdin's projections in the DFT code, Au's d orbitals hold 9.73 electrons, and dxy + dx²−y² − (dxz + dyz)/2 − dz² is 0.00, with z along the axis of Vzz. These counts move charge from anions to cations, so they compare only between sites with like neighbours, and to about 0.03 electron. A positive imbalance makes Vzz more positive, but uneven p orbitals, which aren't counted, often outweigh it.", "The isomer shift is against a source in Pt, from the density at the nucleus by a straight line that is fitted to the measured shifts of 12 sites. It misses those by nearly a fifth of their range, so the shift isn't given as a value."]}, "run_times": {"this_property": ["r²SCAN+rVV10 single point with electric field gradients (8 atoms, 1,404 k-points): 50 s on 4 vCPUs (Intel Xeon).", "r²SCAN+rVV10 single point with electric field gradients on a coarser k-mesh as a check (8 atoms, 700 k-points): 57 s on 4 vCPUs (Intel Xeon).", "r²SCAN+rVV10 single point (8 atoms, 320 k-points): 11 s on 16 vCPUs (AMD EPYC).", "Together these used 10 vCPU-minutes."]}}